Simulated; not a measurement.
{"material": "amorphous Si₈₆Mg₁₄ oxynitride with 66% N", "family": "silicate glasses and oxynitrides", "design": {"base": "Si", "second": "Mg", "second_percent": 14, "third": null, "third_percent": 0, "fourth": null, "fourth_percent": 0, "nitrogen": 66}, "nominal_atomic_percent": {"Mg": 5.84, "N": 38.48, "O": 19.82, "Si": 35.86}, "method": "One cell of this glass, which learned potentials quenched from the melt and DFT then relaxed. One cell's values scatter about the glass's. Springs kept the hot anions from pairing. So fast a quench leaves more disorder than a real glass has, and the composition may really crystallise or unmix. VASP then calculated the cells in r²SCAN+rVV10 at one k-point, without spin. A cell counts as relaxed if no force is over 0.15 eV/Å. A learned potential proposes how the ions follow a strain or a field, and directions in which it slides are pinned. That can leave one cell's modulus a fifth too high. The moduli are Voigt's averages, an upper bound. Neighbours are counted within 1.32 times the cation's usual distance to its three nearest anions, and their means are over the cations. The mean bond length averages each kind of bond's median. The formation energy is from the elements' crystals and molecules, whose runs had their own cutoff and k-meshes, with no correction. The electrons' responses are plain r²SCAN's. The spectrum is of independent electrons on a finer mesh, with the empty bands raised by HSE06's shift. Tauc's line is fitted where α is 30,000 to 200,000 per cm, and no gap is given where it ends well below the cells' lowest transitions. The index is at 633 nm, from ε∞ in a finite field, with that spectrum's dispersion.", "check_against_measurements": {"summary": "Against measurements on dense films and bulk glasses of oxides and oxynitrides, this method's mean error, and its root-mean-square error in a change, were: density 1% low and 5% (45 cases); Young's modulus 18% low and 21% (29 cases); index 1% high and 3% (34 cases); dielectric constant κ 3% low and 37% (76 cases); Tauc gap 13% low and 23% (31 cases, and 1 with no value). Over amorphous materials of all sorts, they were 1% high and 2% for 50 bond lengths, and 1% high and 13% for 53 coordination numbers. No formation energy or thermal conductivity was compared.", "properties": {"density": {"bar": "met", "least_change_taken_as_resolved": "12%"}, "Young's modulus": {"bar": "missed, with an error in a change of 21% (23% among films), against a bar of 11% and 64% for predicting no change", "least_change_taken_as_resolved": "26%"}, "refractive index": {"bar": "missed, with an error in a change of 4.1% among films, against a bar of 3.5% and 19% for predicting no change", "least_change_taken_as_resolved": "7%"}, "dielectric constant κ": {"bar": "missed, with an error in a change of 37% (45% among films), against a bar of 15% and 90% for predicting no change", "least_change_taken_as_resolved": "45%"}, "Tauc gap": {"bar": "missed, with an error in a change of 23%, against a bar of 9% and 39% for predicting no change", "least_change_taken_as_resolved": "26%"}, "mean bond length": {"bar": "missed, with an error in a change of 2.7% among films, against a bar of 2% and 22% for predicting no change", "least_change_taken_as_resolved": "4%"}, "mean coordination number": {"bar": "missed, with an error in a change of 13% (15% among films), against a bar of 10% and 69% for predicting no change", "least_change_taken_as_resolved": "17%"}}}, "atoms_in_the_cell": {"Mg": 6, "N": 38, "O": 21, "Si": 36}, "density_g_per_cm3": 3.015, "youngs_modulus_gpa": 199.57, "mean_coordination": 4.214, "mean_bond_length_angstrom": 1.794, "formation_energy_ev_per_atom": -1.714, "static_dielectric_constant": 8.935, "refractive_index": 1.894, "tauc_gap_ev": 5.065, "bulk_modulus_gpa": 144.074, "shear_modulus_gpa": 78.624, "electronic_dielectric_constant": 3.502, "hse06_gap_between_levels_at_gamma_ev": 4.186, "failures": [], "structure_from_the_learned_potential": {"cubic_cell_side_angstrom": 10.391, "positions_angstrom": {"Mg": [[4.044, 10.183, 6.587], [8.259, 5.333, 1.688], [9.32, 5.321, 5.143], [4.576, 7.682, 3.543], [3.668, 3.565, 0.946], [3.912, 0.808, 3.239]], "N": [[6.146, 9.046, 7.528], [1.164, 4.003, 9.025], [1.15, 7.883, 3.07], [8.703, 0.295, 8.114], [9.668, 1.199, 2.773], [1.495, 5.062, 3.649], [1.359, 1.567, 4.726], [1.802, 0.279, 2.063], [6.668, 9.151, 2.327], [7.453, 1.445, 1.136], [0.709, 1.389, 7.606], [9.918, 7.612, 0.74], [9.244, 1.543, 5.618], [4.611, 7.387, 1.554], [3.0, 3.573, 5.055], [8.205, 8.269, 6.353], [0.723, 9.063, 8.669], [7.782, 5.116, 6.541], [0.359, 9.563, 5.989], [2.948, 1.793, 10.231], [0.381, 7.058, 5.668], [2.294, 8.354, 0.635], [8.981, 5.6, 9.246], [4.198, 4.703, 2.643], [10.12, 4.631, 1.078], [2.941, 8.385, 6.705], [9.017, 3.107, 8.029], [9.007, 8.609, 3.758], [0.08, 1.105, 10.362], [7.239, 2.306, 3.857], [5.379, 6.561, 6.543], [1.155, 6.428, 9.333], [4.752, 1.292, 5.135], [5.18, 3.763, 6.749], [1.501, 2.726, 2.07], [6.097, 9.21, 10.355], [3.212, 6.486, 4.77], [9.977, 3.586, 3.934]], "O": [[5.36, 2.103, 9.026], [4.287, 7.644, 9.247], [8.663, 9.835, 0.728], [3.897, 4.101, 9.098], [0.634, 3.824, 6.361], [5.005, 1.995, 2.134], [4.108, 10.217, 8.647], [6.195, 8.117, 4.677], [3.485, 9.256, 3.255], [6.741, 4.036, 1.963], [2.918, 5.728, 7.446], [3.423, 1.801, 7.311], [3.122, 5.656, 0.136], [6.063, 4.808, 4.504], [6.902, 1.741, 6.634], [7.343, 6.838, 0.526], [6.656, 4.379, 8.911], [8.36, 8.246, 8.958], [6.555, 6.464, 2.688], [7.133, 10.333, 4.766], [9.354, 6.179, 3.139]], "Si": [[5.17, 8.993, 9.002], [10.365, 0.291, 8.776], [1.251, 3.394, 4.912], [9.894, 7.606, 2.54], [3.622, 6.815, 6.481], [2.503, 5.215, 8.962], [9.157, 0.94, 1.139], [0.135, 5.122, 9.892], [3.867, 1.434, 8.925], [1.281, 8.505, 7.024], [8.654, 7.115, 10.003], [0.938, 7.935, 10.06], [5.3, 3.636, 8.451], [2.222, 8.999, 2.241], [0.377, 0.863, 5.968], [6.191, 7.766, 1.351], [3.58, 7.229, 0.315], [6.145, 5.036, 6.103], [0.481, 4.133, 2.466], [4.083, 2.658, 6.018], [7.907, 9.217, 7.782], [1.499, 6.75, 4.336], [0.372, 3.101, 7.843], [3.22, 4.875, 3.965], [0.973, 1.361, 3.068], [6.556, 2.384, 2.246], [5.793, 5.054, 2.929], [6.456, 1.365, 5.096], [8.436, 1.726, 7.147], [1.618, 1.494, 0.729], [7.056, 10.134, 0.955], [8.947, 2.173, 4.038], [7.354, 9.045, 3.839], [9.637, 8.386, 5.367], [6.484, 7.855, 6.291], [8.109, 4.606, 8.142]]}}, "structure_relaxed_by_dft": {"cubic_cell_side_angstrom": 10.371, "positions_angstrom": {"Mg": [[4.017, 10.175, 6.566], [8.23, 5.34, 1.724], [9.333, 5.301, 5.155], [4.566, 7.649, 3.543], [3.652, 3.57, 0.925], [3.912, 0.789, 3.216]], "N": [[6.131, 9.022, 7.519], [1.164, 4.0, 9.004], [1.16, 7.86, 3.068], [8.688, 0.299, 8.098], [9.651, 1.192, 2.77], [1.489, 5.043, 3.652], [1.367, 1.58, 4.717], [1.814, 0.279, 2.064], [6.661, 9.135, 2.321], [7.445, 1.446, 1.125], [0.709, 1.397, 7.591], [9.902, 7.59, 0.748], [9.226, 1.543, 5.608], [4.597, 7.357, 1.554], [2.99, 3.573, 5.057], [8.194, 8.265, 6.342], [0.721, 9.049, 8.644], [7.77, 5.123, 6.52], [0.369, 9.553, 5.969], [2.949, 1.796, 10.214], [0.398, 7.059, 5.68], [2.293, 8.346, 0.633], [8.972, 5.601, 9.21], [4.18, 4.688, 2.622], [10.079, 4.628, 1.074], [2.944, 8.372, 6.689], [8.992, 3.105, 8.012], [8.993, 8.588, 3.752], [0.084, 1.107, 10.341], [7.214, 2.296, 3.841], [5.373, 6.545, 6.541], [1.155, 6.424, 9.307], [4.731, 1.288, 5.114], [5.177, 3.751, 6.738], [1.489, 2.725, 2.059], [6.064, 9.184, 10.347], [3.211, 6.471, 4.763], [9.951, 3.577, 3.92]], "O": [[5.356, 2.09, 9.004], [4.274, 7.612, 9.221], [8.654, 9.811, 0.714], [3.892, 4.094, 9.085], [0.619, 3.842, 6.347], [4.989, 1.978, 2.115], [4.088, 10.19, 8.63], [6.185, 8.086, 4.667], [3.492, 9.228, 3.264], [6.728, 4.027, 1.951], [2.912, 5.711, 7.424], [3.417, 1.789, 7.292], [3.098, 5.639, 0.146], [6.02, 4.785, 4.491], [6.879, 1.729, 6.618], [7.324, 6.821, 0.525], [6.643, 4.385, 8.893], [8.33, 8.228, 8.949], [6.553, 6.45, 2.691], [7.109, 10.305, 4.763], [9.353, 6.159, 3.156]], "Si": [[5.151, 8.969, 8.98], [10.35, 0.295, 8.758], [1.245, 3.412, 4.897], [9.884, 7.588, 2.543], [3.626, 6.805, 6.475], [2.498, 5.207, 8.943], [9.146, 0.938, 1.135], [0.133, 5.114, 9.873], [3.857, 1.428, 8.905], [1.279, 8.477, 7.0], [8.64, 7.099, 9.988], [0.937, 7.931, 10.037], [5.295, 3.628, 8.436], [2.232, 8.978, 2.242], [0.386, 0.873, 5.952], [6.172, 7.755, 1.341], [3.567, 7.21, 0.315], [6.134, 5.026, 6.088], [0.469, 4.127, 2.455], [4.078, 2.652, 6.0], [7.888, 9.202, 7.775], [1.505, 6.739, 4.341], [0.364, 3.1, 7.827], [3.222, 4.859, 3.957], [0.977, 1.36, 3.066], [6.539, 2.376, 2.232], [5.773, 5.043, 2.912], [6.431, 1.359, 5.078], [8.413, 1.724, 7.131], [1.621, 1.493, 0.728], [7.045, 10.115, 0.947], [8.921, 2.164, 4.031], [7.339, 9.02, 3.834], [9.621, 8.38, 5.358], [6.481, 7.831, 6.282], [8.096, 4.607, 8.121]]}}, "run_times": ["melt and quench on the learned potential PET-MAD-S 1.6 (with VASP's single points, to correct its pressure), 6 runs (98 to 103 atoms): 6,668 to 7,088 s each on 4 vCPUs (AMD EPYC).", "r²SCAN+rVV10 relaxation in VASP, 6 runs (98 to 103 atoms): 164 to 511 s each on 16 vCPUs (AMD EPYC, Intel Xeon).", "r²SCAN response to a field in VASP, 4 runs (98 to 101 atoms): 698 to 1,224 s each on 16 vCPUs (AMD EPYC, Intel Xeon).", "r²SCAN+rVV10 force constants in VASP, 4 runs (98 to 101 atoms): 431 to 629 s each on 16 vCPUs (AMD EPYC, Intel Xeon).", "r²SCAN+rVV10 elastic constants in VASP, 6 runs (98 to 103 atoms): 603 to 1,302 s each on 16 vCPUs (AMD EPYC).", "HSE06 levels in VASP, 4 runs (98 to 101 atoms): 104 to 166 s each on 16 vCPUs (AMD EPYC, Intel Xeon).", "r²SCAN optical spectrum in VASP, 4 runs (98 to 101 atoms): 480 to 856 s each on 16 vCPUs (AMD EPYC)."]}